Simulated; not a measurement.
{"formula": "Ba2CePtO6", "space_group": "Fm-3m", "property": "spin–orbit splittings at the band edges", "method": {"name": "r²SCAN with spin–orbit coupling", "program": "dft", "known_error": "In our tests on 11 semiconductors with no atom heavier than tellurium, r²SCAN's split-off energies were typically 5% under the measured ones (in Carrier and Wei, arXiv:cond-mat/0403409), while its gaps are usually too narrow, and its spin splittings have had only one test against measurement (Sakano et al., arXiv:1205.3005)."}, "notes": ["The bands, and so the gap, were made self-consistent with spin–orbit coupling, with no atom moved.", "The crystal has an inversion, which with time reversal keeps every level twofold, so no band's spins are split.", "The remaining notes are on the crystal's structure and ground state.", "In our tests on compounds of Rh, Ir, Pd, Pt or Au with oxygen or a halogen, the gap in r²SCAN was typically 30 to 50% narrower than HSE06's, which may itself be too wide.", "With spin–orbit coupling a gap in r²SCAN is usually too narrow, so it needn't be nearer the real one than the gap without."], "values": {"r²SCAN_gap_without_the_coupling_eV": 1.63, "r²SCAN_gap_with_the_coupling_eV": 1.38, "valence_top_at": "X", "conduction_bottom_at": "X", "valence_spin_splitting_meV": 0, "valence_spin_splitting_coefficient_α_eV_Å": 0, "conduction_spin_splitting_meV": 0, "conduction_spin_splitting_coefficient_α_eV_Å": 0}, "structure": {"cell": {"a": 8.437}, "sites": [["Ba", "8c", 0.25, 0.25, 0.25], ["Ce", "4a", 0, 0, 0], ["Pt", "4b", 0.5, 0.5, 0.5], ["O", "24e", 0.2615, 0, 0]], "relaxed_in": "r²SCAN", "starting_structure": "a measured one from the Crystallography Open Database"}, "ground_state": {"method": "r²SCAN", "program": "dft", "energy_above_hull_meV_per_atom": 0, "magnetic_order": "none"}, "notes_on_the_results": {"notes": ["Without the coupling, neither edge is a threefold level that lies clear of the other bands, so no split-off energy is given."]}, "run_times": {"this_property": ["r²SCAN+SOC single point with band energies (10 atoms, 4×4×4 k-mesh, with a search for the band edges over many further k-points): 23 s on 16 vCPUs (AMD EPYC)."]}}